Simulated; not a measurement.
{"formula": "ZnBeCr4S8", "space_group": "F-43m", "property": "electric field gradients and quadrupole couplings", "method": {"name": "r²SCAN", "program": "dft", "known_error": "In our tests on 74 crystals, none a known magnet or with a U, 83 quadrupole couplings lay typically 10% from the measured ones, but small ones can be far off, and in four salts with nearly degenerate d orbitals Fe's Mössbauer splittings were mostly 1.6 to 3 times too large."}, "notes": ["The gradients are for atoms at rest. Vzz is the tensor's principal value of largest size. A coupling is the size of eQVzz/h, for the isotope's tabulated quadrupole moment Q (Stone, IAEA, INDC(NDS)-0833, 2021). A site's number counts its element's sites in the structure's order.", "The gradients are those of the magnetic state, whose order, uneven filling of the orbitals or slight distortion can give a site a gradient or an asymmetry that the structure's symmetry forbids. Where it makes a site's atoms differ, the largest is given. An NQR line leaves out the hyperfine field of that order, which would split it.", "The remaining notes are on the crystal's structure and ground state.", "r²SCAN can choose the wrong magnetic order, or give one to a crystal that really has none."], "caution": "Some of these results are doubtful; see the notes after them.", "structure": {"cell": {"a": 9.84}, "sites": [["Zn", "4a", 0, 0, 0], ["Be", "4c", 0.25, 0.25, 0.25], ["Cr", "16e", 0.6233, 0.6233, 0.6233], ["S", "16e", 0.3774, 0.3774, 0.3774], ["S", "16e", 0.8651, 0.8651, 0.8651]], "relaxed_in": "r²SCAN", "starting_structure": "a calculated one, made by putting other elements into a structure from the Materials Project or the Crystallography Open Database and relaxing it with the learned potential PET-OMat"}, "values": {"sites": {"Zn": {"Vzz_1e21_V_per_m2": 0.147, "asymmetry": 0.0, "isotope": "67Zn", "quadrupole_coupling_size_MHz": 0.434, "highest_NQR_line_MHz": 0.13}, "Be": {"Vzz_1e21_V_per_m2": 0.017, "asymmetry": 0.0, "isotope": "9Be", "quadrupole_coupling_size_MHz": 0.022, "highest_NQR_line_MHz": 0.011}, "Cr": {"Vzz_1e21_V_per_m2": 0.28, "asymmetry": 0.86, "isotope": "53Cr", "quadrupole_coupling_size_MHz": 1.0, "highest_NQR_line_MHz": 0.558}, "S1": {"Vzz_1e21_V_per_m2": 3.17, "asymmetry": 0.03, "Vzz_axis": "along ⟨111⟩ (towards a neighbouring Be)", "isotope": "33S", "quadrupole_coupling_size_MHz": 5.32, "highest_NQR_line_MHz": 2.66}, "S2": {"Vzz_1e21_V_per_m2": 2.65, "asymmetry": 0.03, "Vzz_axis": "along ⟨111⟩ (towards a neighbouring Zn)", "isotope": "33S", "quadrupole_coupling_size_MHz": 4.45, "highest_NQR_line_MHz": 2.22}}}, "ground_state": {"method": "r²SCAN", "program": "dft", "energy_above_hull_meV_per_atom": 4, "magnetic_order": "antiferromagnetic"}, "notes_on_the_results": {"notes": ["By Löwdin's projections, S1's p orbital along the axis of Vzz holds 1.50 electrons, and the two across it 1.60 each on average; S2's p orbital along the axis of Vzz holds 1.62 electrons, and the two across it 1.60 each on average. These counts move charge from anions to cations, so they compare only between sites with like neighbours, and to about 0.03 electron. In our tests an imbalance of under 0.2 electron followed the gradient poorly.", "Where the asymmetry is near 1, Vzz's sign and axis say little.", "The remaining notes are on the crystal's structure and ground state.", "In its magnetic order, a distortion strains the crystal by up to 0.3% and shifts atoms by up to 0.01 Å, which is averaged out in the structure that is given.", "Without a U, the gap in r²SCAN of a compound with moments on an open d shell can be several times too narrow."]}, "run_times": {"this_property": ["r²SCAN single point with electric field gradients (28 atoms, 96 k-points, spin-polarised): 46 s on 16 vCPUs (Intel Xeon).", "r²SCAN single point (28 atoms, 96 k-points, spin-polarised): 31 s on 16 vCPUs (Intel Xeon).", "Together these used 21 vCPU-minutes."]}}